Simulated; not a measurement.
{"formula": "Sr8Bi5Sb", "space_group": "I-4", "property": "orbital make-up of the electronic states", "method": {"name": "r²SCAN+rVV10, with Löwdin's projections of the states", "program": "our DFT code", "known_error": "In our tests on 61 crystals, our DFT code and VASP agreed within 0.05 eV on a centre and 1 point on a share nine times in ten, but another choice of orbitals often changes a share by 10 to 60% of itself, and typically moves a centre by 0.1 eV, or by 0.3 for an early metal's d and 0.7 for a metal's p."}, "notes": ["Our DFT code projects the states on free atoms' orbitals, made orthogonal by Löwdin's method, and our own script averages over energy, so counts and shares are approximate.", "A shell's centre is the mean energy of the middle 80% of its filled states, over all its element's atoms, and its marks are the means around their 10% and 90% points. Its count includes its share of the bonds, so a formally empty shell has one too.", "Energies are from the Fermi level, and states are counted down to −17 eV. A shell may have gaps between its marks, so its centre is a mean and needn't be a level. Weight in a distant band can pull a mark far out, and the centre too.", "Densities of states are of both spins, and are converged to about 5%, except beside narrow peaks and in dips. Those at the Fermi level are averaged over about 0.1 eV, so beside a steep edge they take in its tail.", "The rest of the states lies in shells that aren't named, such as most elements' outer s, or in no orbital, as between the atoms. Most metals' empty p shells aren't projected on, so their neighbours' counts and shares take in part of that weight.", "The empty d shell of Sr is projected on for the shares, and not for the counts.", "The d shell of Sr is wide enough to take in part of the neighbours' states, so its weight at the Fermi level can be too high.", "These states are calculated without spin–orbit coupling, which would split Bi 6p and Sb 5p."], "caution": "The crystal's structure or ground state is in some doubt; see the notes after the results.", "values": {"filled_shells": {"Bi 6s": {"electrons_per_atom": 1.8, "centre_eV": -9.69, "lower_mark_eV": -9.9, "upper_mark_eV": -9.4}, "Bi 6p": {"electrons_per_atom": 4.7, "centre_eV": -1.04, "lower_mark_eV": -2.2, "upper_mark_eV": -0.2}, "Sb 5s": {"electrons_per_atom": 1.8, "centre_eV": -8.04, "lower_mark_eV": -8.1, "upper_mark_eV": -7.6}, "Sb 5p": {"electrons_per_atom": 4.8, "centre_eV": -1.09, "lower_mark_eV": -2.2, "upper_mark_eV": -0.3}}, "states_at_the_fermi_level_per_eV_per_atom": 0.79, "mean_states_per_eV_per_atom_in_ranges_from_the_fermi_level": {"−1.5 to 0 eV": 1.09, "−0.3 to 0 eV": 0.89, "0 to 0.3 eV": 0.41, "0 to 1.5 eV": 0.096}, "shares_at_the_fermi_level_percent": {"Bi 6p": 64, "Sr 4d": 25, "Sb 5p": 8, "the rest": 3}, "states_at_the_fermi_level_per_eV_per_atom_of_its_element": {"Sr 4d": 0.34, "Bi 6s": 0.006, "Bi 6p": 1.43, "Sb 5s": 0.008, "Sb 5p": 0.92}}, "structure": {"cell": {"a": 10.072, "c": 10.086}, "sites": [["Sr", "8g", 0.0723, 0.1803, 0.3023], ["Sr", "8g", 0.0728, 0.3248, 0.9511], ["Bi", "2a", 0, 0, 0], ["Bi", "8g", 0.1238, 0.2504, 0.6268], ["Sb", "2c", 0, 0.5, 0.25]], "relaxed_in": "r²SCAN+rVV10", "starting_structure": "a calculated one from the Alexandria database"}, "ground_state": {"method": "r²SCAN+rVV10", "program": "our DFT code", "energy_above_hull_meV_per_atom": 23, "magnetic_order": "none"}, "notes_on_the_results": {"notes": ["Within 1.5 eV of the Fermi level the density of states, per eV and atom and averaged over about 0.1 eV, is highest (1.64) at −0.35 eV. It stays above half of that from −0.78 to −0.23 eV. Within 1.5 eV of the Fermi level it is lowest (0.000) at +1.30 eV.", "The remaining notes are on the crystal's structure and ground state.", "The ground state's Fermi level lies about 0.6 eV below a gap of about 1.5 eV, with 2 holes between them for every 14 atoms.", "Spin–orbit coupling takes the ground state's density of states at the Fermi level from 0.79 to 0.37 per eV per atom. So large a change may come from a sharp peak, and is then unreliable."]}, "run_times": {"this_property": ["Our DFT code, r²SCAN+rVV10 single point with density of states, 2 runs (14 atoms, 5×5×5 k-mesh, 9×9×9 k-mesh for the density of states): 80 s to 1.8 min each on 16 vCPUs (AMD EPYC).", "Of these, the runs added for the analysis of the shells (methods run: r²SCAN+rVV10) used 29 vCPU-minutes.", "Of these, the runs added for the analysis of the Fermi level (methods run: r²SCAN+rVV10) used 21 vCPU-minutes.", "A calculation may also rest on runs that weren't added for it."]}}